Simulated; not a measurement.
{"formula": "MgTeO4", "space_group": "P2_1/c", "property": "phonon spectrum", "method": {"name": "harmonic phonons by finite displacements in r²SCAN", "program": "The DFT code for the forces and phonopy 4.13 for the interpolation, with our own scripts for the force constants and sums", "known_error": "In our tests of r²SCAN on insulators without moments, the highest optical frequency at Γ, without any longitudinal shift, was typically 1.3% from the measured one (91 crystals) and the entropy at 298 K 1.2% (62), with nine in ten within about 6 and 4%, but one soft polar mode was 30% too low."}, "notes": ["The force constants are from frozen waves at 8 distinct wavevectors, on a superlattice that is at least 9 Å across.", "The LO–TO splitting is from Born charges and ε∞ found by perturbation theory with r²SCAN.", "The optical frequencies at Γ are without the shift of the longitudinal modes.", "On a superlattice under 10 Å across the displacements may be off by 5% or more, since it has few of the long waves on which they rest.", "The sums over the modes are given whether or not the crystal survives to each temperature, and leave out anharmonicity and thermal expansion.", "An instability between the calculated wavevectors could be missed, as could a weak one to a uniform strain.", "The Debye temperature is that of a Debye spectrum with the same mean frequency, and can lie far from the usual one, which rests on the sound waves.", "The dispersion's lines are in the reciprocal axes of the conventional cell, and run from Γ up to the wave that doubles the primitive cell. A point with * is interpolated, which is least sure for the lowest branches, and can make a real mode imaginary. At ζ = 0 the longitudinal modes have their shift for that direction. On a superlattice under 10 Å across, a low mode with * can be off by half or more, as one was in our test of HfVGe.", "Wavevectors q are in the reciprocal axes of the conventional cell.", "The values leave out spin–orbit coupling.", "The remaining notes are on the crystal's structure and ground state.", "The gap in r²SCAN is typically 20 to 30% too narrow, by our tests."], "values": {"has_imaginary_modes": false, "highest_frequency_cm-1": 830, "optical_frequencies_at_gamma_cm-1": [123, 160, 188, 207, 218, 240, 268, 275, 282, 285, 289, 292, 332, 341, 379, 406, 409, 416, 426, 467, 510, 519, 522, 545, 567, 636, 639, 655, 679, 748, 767, 768, 786], "highest_longitudinal_frequency_at_gamma_cm-1": 830, "frequencies_at_zone_boundary_cm-1": {"q = (1/2, 0, 0)": [85, 95, 134, 171, 197, 200, 205, 238, 261, 271, 276, 289, 289, 291, 298, 309, 331, 371, 379, 403, 425, 438, 438, 493, 530, 563, 568, 570, 641, 661, 671, 684, 763, 777, 785, 815], "q = (1/2, 1/2, 1/2)": [106, 106, 140, 140, 197, 197, 215, 215, 248, 248, 252, 252, 293, 293, 308, 308, 380, 380, 406, 406, 432, 432, 507, 507, 524, 524, 532, 532, 671, 671, 680, 680, 773, 773, 782, 782], "q = (0, 0, 1/2)": [122, 122, 147, 147, 194, 194, 224, 224, 262, 262, 283, 283, 291, 291, 310, 310, 358, 358, 385, 385, 433, 433, 491, 491, 513, 513, 594, 594, 653, 653, 694, 694, 766, 766, 792, 792], "q = (0, 1/2, 1/2)": [123, 123, 170, 170, 196, 196, 231, 231, 237, 237, 265, 265, 287, 287, 334, 334, 354, 354, 377, 377, 441, 441, 475, 475, 528, 528, 552, 552, 668, 668, 682, 682, 776, 776, 783, 783], "q = (0, 1/2, 0)": [129, 129, 153, 153, 174, 174, 224, 224, 254, 254, 264, 264, 297, 297, 300, 300, 376, 376, 411, 411, 428, 428, 496, 496, 526, 526, 529, 529, 650, 650, 686, 686, 776, 776, 791, 791], "q = (1/2, 0, 1/2)": [134, 134, 162, 162, 198, 198, 224, 224, 239, 239, 258, 258, 295, 295, 323, 323, 378, 378, 410, 410, 415, 415, 506, 506, 518, 518, 563, 563, 646, 646, 689, 689, 776, 776, 794, 794], "q = (1/2, 1/2, 0)": [143, 143, 170, 170, 188, 188, 222, 222, 249, 249, 259, 259, 290, 290, 330, 330, 360, 360, 382, 382, 450, 450, 474, 474, 519, 519, 537, 537, 650, 650, 710, 710, 759, 759, 794, 794]}, "dispersion_cm-1": {"(ζ, 0, 0)": {"ζ = 0": [0, 0, 0, 123, 160, 190, 207, 220, 240, 275, 277, 282, 285, 289, 295, 332, 350, 379, 406, 409, 426, 439, 497, 510, 519, 522, 567, 582, 636, 639, 677, 679, 748, 768, 786, 830], "ζ = 1/4*": [57, 65, 113, 130, 179, 193, 206, 231, 256, 269, 270, 284, 286, 295, 299, 322, 333, 391, 400, 409, 419, 423, 467, 503, 525, 543, 569, 578, 638, 649, 674, 682, 761, 765, 786, 824], "ζ = 1/2": [85, 95, 134, 171, 197, 200, 205, 238, 261, 271, 276, 289, 289, 291, 298, 309, 331, 371, 379, 403, 425, 438, 438, 493, 530, 563, 568, 570, 641, 661, 671, 684, 763, 777, 785, 815]}, "(0, ζ, 0)": {"ζ = 0": [0, 0, 0, 123, 161, 188, 209, 218, 240, 268, 275, 282, 286, 292, 322, 341, 379, 406, 409, 416, 418, 426, 467, 512, 519, 545, 567, 567, 636, 639, 655, 748, 754, 767, 786, 802], "ζ = 1/4*": [72, 97, 108, 143, 171, 181, 192, 227, 242, 262, 279, 280, 292, 294, 312, 319, 385, 386, 408, 412, 422, 429, 477, 507, 524, 537, 543, 551, 644, 645, 664, 719, 770, 771, 787, 799], "ζ = 1/2": [129, 129, 153, 153, 174, 174, 224, 224, 254, 254, 264, 264, 297, 297, 300, 300, 376, 376, 411, 411, 428, 428, 496, 496, 526, 526, 529, 529, 650, 650, 686, 686, 776, 776, 791, 791]}, "(0, 0, ζ)": {"ζ = 0": [0, 0, 0, 123, 160, 196, 207, 221, 240, 275, 277, 282, 285, 289, 316, 332, 351, 379, 406, 409, 425, 426, 510, 519, 522, 525, 567, 606, 636, 639, 679, 726, 748, 768, 786, 803], "ζ = 1/4*": [67, 81, 121, 145, 154, 202, 213, 221, 248, 265, 277, 286, 287, 292, 319, 333, 342, 387, 393, 403, 415, 423, 503, 508, 512, 523, 579, 601, 645, 647, 681, 713, 757, 769, 787, 799], "ζ = 1/2": [122, 122, 147, 147, 194, 194, 224, 224, 262, 262, 283, 283, 291, 291, 310, 310, 358, 358, 385, 385, 433, 433, 491, 491, 513, 513, 594, 594, 653, 653, 694, 694, 766, 766, 792, 792]}}, "density_of_states": {"bin_width_cm-1": 50, "percent_of_modes": [0, 2, 6, 8, 10, 13, 7, 8, 8, 4, 10, 3, 2, 7, 2, 10, 1]}, "mean_frequency_cm-1": 415, "mean_frequency_by_element_cm-1": {"Mg": 313, "Te": 259, "O": 479}, "debye_temperature_of_the_mean_frequency_K": 796, "widest_gap_cm-1": 0, "zero_point_energy_meV_per_atom": 77.2, "vibrational_free_energy_meV_per_atom": {"50 K": 77, "100 K": 76, "200 K": 70, "298 K": 58, "600 K": -15, "1000 K": -166}, "vibrational_entropy_J_per_K_mol_atoms": {"50 K": 0.5, "100 K": 2.8, "200 K": 9.2, "298 K": 15.5, "600 K": 29.8, "1000 K": 41.8}, "isochoric_heat_capacity_J_per_K_mol_atoms": {"50 K": 1.4, "100 K": 5.8, "200 K": 13.3, "298 K": 17.8, "600 K": 22.6, "1000 K": 24.1}, "isochoric_specific_heat_at_298_K_J_per_g_K": 0.494, "mean_on_site_force_constant_N_per_m": {"Mg": 158, "Te": 736, "O": 255}, "rms_displacement_along_one_axis_at_298_K_Å": {"Mg": 0.074, "Te": 0.05, "O": 0.074}, "rms_displacement_along_one_axis_at_0_K_Å": {"Mg": 0.051, "Te": 0.027, "O": 0.053}, "rms_displacement_by_axis_at_298_K_Å": {"Mg": {"a": 0.074, "b": 0.08, "c": 0.075}, "Te": {"a": 0.052, "b": 0.051, "c": 0.049}, "O": {"a": 0.073, "b": 0.079, "c": 0.074}}}, "structure": {"cell": {"a": 5.581, "b": 4.675, "c": 5.561, "beta": 112.76}, "sites": [["Mg", "2a", 0, 0, 0], ["Te", "2d", 0.5, 0, 0.5], ["O", "4e", 0.1787, 0.1785, 0.3665], ["O", "4e", 0.3539, 0.7196, 0.6717]], "relaxed_in": "r²SCAN", "starting_structure": "a calculated one from the Alexandria database"}, "ground_state": {"method": "r²SCAN", "program": "dft", "energy_above_hull_meV_per_atom": 0, "magnetic_order": "none"}, "notes_on_the_results": {"notes": ["The zone's boundary is listed only where a wave doubles the cell. The softest mode there has 80% of its kinetic energy on Te and 20% on O, and moves the atoms mostly along c. Te moves furthest.", "The spectrum has no gap wider than 6 cm⁻¹."]}, "run_times": {"this_property": ["r²SCAN single point, 25 runs (12 atoms, 192 k-points): 18 to 27 s each on 4 vCPUs (AMD EPYC), summing to 9.0 min.", "r²SCAN single point, 67 runs (24 atoms, 96 k-points): 9 to 17 s each on 16 vCPUs, summing to 15 min.", "r²SCAN DFPT permittivity and Born charges with their ground state (12 atoms, 96 k-points, further k-points of its own for the field's response): 31 s on 16 vCPUs (AMD EPYC).", "phonopy, phonon spectrum and thermal properties from given force constants (12 atoms): 5 s on 4 vCPUs (AMD EPYC).", "phonopy, phonon density of states from given force constants (12 atoms): 3 s on 4 vCPUs (AMD EPYC).", "phonopy, phonon dispersion from given force constants (12 atoms): 2 s on 4 vCPUs (AMD EPYC).", "Together these used 4.6 vCPU-hours."]}}